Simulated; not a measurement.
{"formula": "EuTiO3", "space_group": "Pm-3m", "property": "the elastic constants, and the bulk, shear and Young's moduli, in a hybrid", "method": {"name": "small strains in a hybrid, starting from the crystal as relaxed in r²SCAN0", "program": "dft", "run_in": "r²SCAN0", "as_run": ["The DFT code strained the relaxed crystal in r²SCAN0. Its stresses aren't corrected for its coarse k-mesh, since r²SCAN may not hold this insulator's state."], "in_general": "The crystal is strained slightly along each independent direction, in the hybrid that relaxed it and its own magnetic order. Each cell's atoms are relaxed on a coarse k-mesh, and r²SCAN's change of stress on a fine one corrects for that, except in a magnetic or correlated insulator, or where a strain nearly closes r²SCAN's gap. The moduli are Hill's means at 0 K. The DFT code relaxes the crystal and each strained cell's atoms, and gives the stresses. Our own scripts combine them and fit the constants."}, "caution": "Some of these results are doubtful; see the notes after them.", "structure": {"cell": {"a": 3.881}, "sites": [["Eu", "1a", 0, 0, 0], ["Ti", "1b", 0.5, 0.5, 0.5], ["O", "3c", 0, 0.5, 0.5]], "relaxed_in": "r²SCAN0", "starting_structure": "a measured one from the Crystallography Open Database"}, "values": {"bulk_modulus_in_GPa": 209, "shear_modulus_in_GPa": 131, "Young's_modulus_in_GPa": 324}, "notes_on_the_results": {"notes": ["The DFT code strained the relaxed crystal in r²SCAN0. Its stresses aren't corrected for its coarse k-mesh, since r²SCAN may not hold this insulator's state.", "Elastic constants in GPa (atoms relaxed under strains of about 1%): C₁₁ = 385, C₁₂ = 121, C₄₄ = 130.", "A polycrystal, by Hill's mean: bulk modulus 209 GPa, shear modulus 131 GPa, Young's modulus 324 GPa, Poisson's ratio 0.24."]}, "run_times": {"this_calculation": ["r²SCAN0 relaxation in a fixed cell for the elastic constants, 3 runs (10 atoms, 5×5×5 k-mesh, spin-polarised, 1 step): 25 to 38 s each on 16 vCPUs (AMD EPYC), summing to 92 s."]}}